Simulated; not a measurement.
{"formula": "Ca2SiS4", "space_group": "Pnma", "property": "point defect", "of": {"defect": "Ca vacancy", "site": ["Ca", "4c", 0.227, 0.25, 0.4828]}, "method": {"name": "r²SCAN supercell at one k-point, searched from several starting structures in PBEsol, corrected for its size, and set against HSE06's band edges", "program": "VASP 6.6.1, with our DFT code for the band edges and the permittivity, and pydefect 0.10.1 for the correction"}, "notes": ["Only the nearest neighbours are listed, so longer bonds may be left out.", "The remaining notes are on the crystal's structure and ground state.", "The gap in r²SCAN is typically 20 to 30% too narrow, by our tests."], "caution": "Some of these results are doubtful; see the notes after them.", "values": {"stable_charges": null, "transition_levels": null, "formation_energy_with_fermi_level_at_valence_band_top_eV": null, "formation_energy_with_fermi_level_in_mid_gap_eV": null}, "structure": {"cell": {"a": 13.585, "b": 8.19, "c": 6.218}, "sites": [["Ca", "4a", 0, 0, 0], ["Ca", "4c", 0.227, 0.25, 0.4828], ["Si", "4c", 0.4067, 0.25, 0.9055], ["S", "4c", 0.0532, 0.25, 0.7223], ["S", "4c", 0.4074, 0.25, 0.2455], ["S", "8d", 0.167, 0.5438, 0.2688]], "relaxed_in": "r²SCAN", "starting_structure": "a calculated one from the Materials Project"}, "ground_state": {"method": "r²SCAN", "program": "our DFT code", "energy_above_hull_meV_per_atom": 0, "magnetic_order": "none"}, "notes_on_the_results": {"notes": ["Charges from +4 to −2 were calculated, in a supercell of 56 atoms whose images lie 10.3 Å apart. There, at one mean-value k-point, away from Γ, VASP relaxed 57 defect structures with PBEsol, and then, with r²SCAN, the best at each charge that the defect held. A relaxation stops, often at its first step in the second functional, once it is predicted to gain under 4 meV more in the first or 8 meV in the second, and that gain is counted. One that runs out of steps may have up to 50 meV left. The size correction (after Kumagai and Oba) uses a static permittivity of 7.5 to 8.0 by axis. Of two sites it is on the one that is lowest at a charge of −2, by 0.13 eV in PBEsol. Its other charges were started only there, and on another site its levels may differ.", "The band edges are HSE06's, by our DFT code, 4.3 eV apart. Aligned by the mean electrostatic potential, HSE06's valence-band top lies 0.44 eV below r²SCAN's, and its conduction-band bottom 0.26 eV above r²SCAN's, whose gap is 3.55 eV with the supercell's settings. Unless it is said below, a deep level stays put while those edges move, so its depth changes by that edge's shift.", "The defect's levels aren't settled, since at a charge of +4 the whole cell rearranged. Started from the same rearrangement, the perfect supercell gains nothing that matters in PBEsol, so the rearrangement is the defect's own, and reaches too far for this cell.", "The study goes on without counting those runs of the defect, so none of the numbers below is settled. As the Fermi level rises through the gap, the defect's charge goes from +2 to −1, then −2. (+2/−1) isn't settled: at a charge of +1, its electron might trap itself in so polar a crystal, and no distortion that would trap it was calculated. Whatever that state's energy, the charges +2 and 0 cross 0.89 eV above the valence-band top and 3.36 eV below the conduction-band bottom. (−1/−2) lies 1.74 eV above the valence-band top and 2.51 eV below the conduction-band bottom: its hole traps itself on a pair of S that were 3.46 Å apart. That comes from the closed shell's own orbital, counted from the band edge, which avoids the self-interaction that spreads such a carrier. This level moves with that edge, so HSE06's shift is no part of its depth.", "At a charge of −2, its 6 nearest S (at first 2.79 to 2.87 Å away) move about 0.05 Å outwards. At a charge of +2, one S atom nearby moves 2.8 Å, into the empty site, and then has 2 S at 2.05 to 2.10 Å. At a charge of −1 the defect has the trapped hole. It is shared by two S, which close from 3.46 to 3.16 Å and hold 44% of its orbital each.", "Formation energy, not settled: 0.88 eV with the Fermi level in mid-gap (0.78 eV at the valence-band top and −3.38 eV at the conduction-band bottom), under the conditions of growth that favour the defect most, with a chemical potential, counted from the element at 0 K, of −5.06 eV for Ca, in equilibrium with elemental S and solid SiS₂ from the Materials Project. Under the conditions that favour it least, it costs 1.42 eV more. Where the energy is below zero, the defect would form until it had moved the Fermi level.", "At a charge of −1 the defect can capture an electron from the conduction-band bottom, which frees 2.51 eV. Its luminescence isn't settled, since its levels aren't, so these numbers are only for information. The atoms then move, by 2.5 amu^½ Å in mass-weighted distance, and give 0.62 eV to phonons, so the emission peaks at 1.89 eV. Of that relaxation, 0.17 eV is the correction for the cell's size, mostly for the ions' polarisation beyond it. The motion and its forces are only those within the cell. By the forces that set off that motion, the phonons' mean energy is 36 meV, and so the Huang–Rhys factor is 17. That makes the band 0.35 eV wide at half its height in the cold, and 0.45 eV at 300 K. The two states' parabolas cross 1.4 eV up, which is the classical barrier to capture without light. Any error in HSE06's gap passes into these energies.", "At a charge of +4 at least one starting structure didn't settle, or rearranged the whole cell, and is left out. At a charge of 0 or above, the vacancy's holes can bond the anions around it in many ways. So further starting structures brought those anions together, or moved one towards the empty site. The most promising new structures, if any, were also relaxed in r²SCAN, and count where it finds them clearly lower. A still lower one isn't ruled out.", "These further numbers aren't settled. A state at a charge of +1 isn't counted, since this method can't put a further, loosely held hole on the same footing as the trapped first one. A state at a charge of +4 isn't counted, since the whole cell rearranged. If they are counted, then by r²SCAN's own states, at +4, +3, +2, +1, 0, −1 and −2, without the trapped one, the metastable (+2/+1) lies 1.06 eV above the valence-band top, and the uncounted state at a charge of +4 misses being stable by 0.08 eV.", "The remaining notes are on the crystal's structure and ground state.", "Learned potentials relaxed some other structures of this formula and put them higher, and DFT didn't calculate them, so one may still be lower."], "on_the_method": {"known_error": "This sort of defect wasn't checked systematically, but donors' levels deeper than 0.1 eV were 0.4 eV from measured ones on average, and anion vacancies' 0.6 eV; formation energies were 0.5 eV off for Schottky and Frenkel pairs, nearly all in halides, and a like calculation of neutral oxygen vacancies was 0.8 eV off."}}, "run_times": {"this_property": ["Our DFT code, r²SCAN single point (28 atoms, 18 k-points): 15 s on 4 vCPUs (Intel Xeon 6975P-C).", "Our DFT code, HSE06 single point with band energies (28 atoms, 8 k-points, bands at 1 k-point): 2.2 min on 16 vCPUs (AMD EPYC).", "Our DFT code, r²SCAN single point with band energies (28 atoms, 32 k-points, bands at 4 k-points): 11 s on 16 vCPUs (AMD EPYC).", "Our DFT code, r²SCAN DFPT Γ-point phonons, permittivity and Born charges with their ground state (28 atoms, 18 k-points, further k-points of its own for the field's response): 91 s on 16 vCPUs (AMD EPYC).", "pydefect, finite-size charge corrections, 59 runs: 1 to 5 s each on 4 vCPUs, summing to 2.4 min.", "Its runs, timed or not, include those on the perfect crystal, and any on an element, but not those behind its hull of competing phases."]}}